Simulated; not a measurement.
{"formula": "La4Cu4O4Se3S", "space_group": "P4mm", "property": "refractive index and optical absorption", "method": {"name": "r²SCAN by independent particles, moved to HSE06's gap, without excitons, local fields, phonons or spin–orbit coupling", "program": "dft", "known_error": "In our tests on 54 crystals with direct gaps over 1.2 eV, it missed the refractive index measured below the gap by 3% on average, while Abbe numbers were about a quarter too high, and absorption near the edge was often only half the measured."}, "notes": ["r²SCAN misplaces the f levels of La, so the transitions from or to them are unreliable.", "The onsets share the error of HSE06's gap. In our tests on 80 compounds of Cu or Ag, HSE06 missed the measured gap by 0.35 eV on average, and was usually too narrow.", "The remaining notes are on the crystal's structure and ground state.", "r²SCAN puts Cu's and Ag's filled d levels too high, so such a compound's gap is typically 0.6 to 1.1 eV too narrow, and can close."], "structure": {"cell": {"a": 5.717, "c": 8.737}, "sites": [["La", "1a", 0, 0, 0.0003], ["La", "1b", 0.5, 0.5, 0.0017], ["La", "2c", 0.5, 0, 0.2855], ["Cu", "4d", 0.2642, 0.2642, 0.634], ["O", "4d", 0.2501, 0.2501, 0.1433], ["Se", "1a", 0, 0, 0.4802], ["Se", "2c", 0.5, 0, 0.806], ["S", "1b", 0.5, 0.5, 0.4736]], "relaxed_in": "r²SCAN", "starting_structure": "a calculated one from the Materials Project"}, "values": {"refractive_index_at_long_wavelengths": 2.53, "electronic_permittivity": 6.42, "refractive_index_at_589_nm": 2.69, "refractive_index_at_589_nm_by_polarisation": {"across c": 2.74, "along c": 2.59}, "birefringence_at_long_wavelengths": 0.104, "birefringence_at_589_nm": 0.146, "abbe_number": 11, "onset_of_direct_absorption_at_1_per_μm_eV": 2.91, "onset_above_band_gap_eV": 0.14, "onset_of_direct_absorption_at_10_per_μm_eV": 3.42, "direct_absorption_at_589_nm_per_μm": 0, "efficiency_of_an_ideal_solar_cell_0.5_μm_thick_by_direct_absorption_percent": 5.7}, "ground_state": {"method": "r²SCAN", "program": "dft", "energy_above_hull_meV_per_atom": 0, "magnetic_order": "none"}, "notes_on_the_results": {"notes": ["Every transition is moved up by 0.89 eV, which makes the least direct gap 2.76 eV, as in HSE06. That is also its band gap.", "The transition across r²SCAN's least direct gap, at Γ, is forbidden or nearly so: its Kane energy 2|p|²/m is under 0.01 eV. The first transition at that point whose mean Kane energy is 1 eV or more lies 0.26 eV higher.", "Some polarisation reaches 1 per μm at 2.88 eV, and at 3.41 eV all of them do, a spread of 0.53 eV. By axis, it is first reached at 2.88 eV across c and 3.41 eV along c.", "Up to 10 eV, the mean ε₂, smoothed, has peaks of 9.1 at 4.4 eV and 10 at 7.6 eV.", "Sunlight (AM1.5G) offers 3.4 mA/cm² above the band gap of 2.76 eV, of which a film 500 nm thick on a mirror, with no reflection at its front, absorbs 2.5. With only the radiative loss of a perfect absorber with that gap, a film's efficiency would be 5.7%."]}, "run_times": {"this_property": ["HSE06 single point with band energies (16 atoms, 32 k-points, bands at 1 k-point): 50 s on 16 vCPUs (AMD EPYC).", "r²SCAN single point with independent-particle optics, 2 runs (16 atoms, 64 k-points): 28 s (1 k-point for the optics, 73 empty bands) and 11 min (105 empty bands) on 4 vCPUs (AMD EPYC).", "Together these used 59 vCPU-minutes."]}}